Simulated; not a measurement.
{"step": "AlH3(N(CH3)3)* → AlH2(N(CH3)3)* + H*", "covered_by": "I*, 9 in the cell, or 6.2 a nm²", "face": "θ-CuAl₂(001)", "about": "Part of a network of reactions for the thermal atomic layer deposition of CuAl2 on itself. The slab was cut from the crystal at rev-vdW-DF2's lattice (a = 6.044, c = 4.870 Å), and is 7.1 Å thick, with its lowest 55% of atoms held and Al outermost. In rev-vdW-DF2 it had the lowest surface energy of 29 endings of 9 low-index faces that aren't polar, each in its smallest cell, at chemical potentials midway between those of the film's equilibria with its two neighbouring solids. In rev-vdW-DF2's tests of this slab with Cl, CO and an adatom, a finer k-mesh than the energies' moved an energy of adsorption by up to 0.07 eV (5.8%), a wider cell (where the site was the same) by 0.02 eV (1.8%), and more held layers by 0.10 eV (8.0%), where the percentages are of those energies' mean size. The film is taken to be this form of the crystal, though it may grow in another, or be amorphous.", "method": "Plane-wave PAW DFT in our DFT code. rev-vdW-DF2 made the structures and vibrations, from starts that learned potentials proposed, and r²SCAN+rVV10, optB88-vdW and RPBE are single points on those structures. optB88-vdW is close kin to rev-vdW-DF2, so their agreement shows little. RPBE has no dispersion, so it binds large fragments too weakly, to the slab and to each other. A star marks what is adsorbed. Energies are electronic, with no zero-point energy unless they say so. PET-MAD ran with D3 dispersion. The slab is Al64Cu24, with its lowest 48 atoms held, in a cell of 1.46 nm² by 27.5 Å, with a dipole correction. Its k-mesh is 3×3 for structures and 3×3 for energies, which are extrapolated from a Gaussian smearing of 0.2 eV. Each energy had a search for lower electronic states. rev-vdW-DF2's also tested for a magnet, and the other methods have spin only where it found one. In a bond or a structure the slab's atoms are marked (s) and the layer's (l), and z is from the slab's highest atom under the layer alone. Atoms count as bonded within 1.22 times the sum of their covalent radii plus 0.1 Å, and hollows of different stacking aren't told apart. Wavenumbers are with the slab held still, so by the reduced mass the stretch of a bond to one of its atoms is too low, by up to about half where that atom is much the lighter. The layer is held still too, so the stretch of a heavy atom's bond to one of its light atoms can be several times too low. The layer's copies are spectators, and whatever the equation names is added to them. Every structure has that same count, which stay whole on the slab but are arranged anew, and its energy is taken against the layer alone, as its own search arranged it, which needn't be the lowest way. What is added can squeeze the spectators into the rest of a small cell, which can cost more than on a wide face at this coverage. Only a metal atom that is added, bare or in a complex, may bond to spectators, and not if one of its ligands is their like. Any other bond to one counts as another species, and so as another step. Whether such a layer would form, or last at a process's temperature, isn't tested here. Each reactant and product is at its lowest found, in a cell of its own with the whole layer. But AlH3(N(CH3)3)* was sought by landing the free molecule, so a lower form may lie behind a barrier. A path may pass through such a form, and the values still count from the given one.", "the_layer_alone_in_rev-vdW-DF2": {"copies_by_their_bonds": {"I to 1 Al": 5, "I to 2 Al": 4}}, "search": "The learned potential PET-MAD began 18 scans and 40 guesses with the bonds half made, tried tops in 80 further arrangements of the spectators, and refined the lowest. DFT tried 2 of its lowest paths, and a lower one may exist. Moves between sites, of the spectators too, are taken to be faster than the step.", "known_errors": ["Against 15 barriers of small molecules on Ru, Rh, Ir and NiAl, derived from measurements (three are those of functionals that match molecular beams, one of them RPBE), the mean absolute error was 0.41 eV (46% of the mean size) in rev-vdW-DF2, 0.50 (55%) in r²SCAN+rVV10, 0.35 (39%) in optB88-vdW and 0.16 (18%) in RPBE. On average rev-vdW-DF2 put the 7 from the gas 0.56 eV (77%) too low, the 5 splittings on the surface 0.29 eV (31%) too low and the 3 recombinations 0.28 eV (22%) too high. In rev-vdW-DF2, 29 differences between them of over 0.2 eV (0.87 on average) were 58% off, and 86% had the right sign. So rev-vdW-DF2 missed our pass mark (0.2 eV and 25%, with differences under 50% off and 85% right in sign). RPBE met it. Trends between faces are barely tested. No measured case had a halogen, a precursor or a large ligand, or was on Mo or a silicide.", "In all 26 whole reactions that were checked against tabulated enthalpies (of metal halides, carbonyls and RuO₄), all four methods put the way from the gaseous precursor to the film too far uphill, by a mean 1.6 to 1.9 eV a molecule (47% to 57% of the mean size). Their spread doesn't show this error, and how it's shared among the steps is unknown.", "That check is of clean faces. Among spectators only two values were checked, water's binding among O on Ru and CO's barrier to burning among O on Rh (with 0.44 of a layer, against the measured 0.5), and the mean absolute error was 0.18 eV (20% of the mean size) in rev-vdW-DF2, 0.33 (37%) in r²SCAN+rVV10, 0.18 (21%) in optB88-vdW and 0.27 (30%) in RPBE. These are too few for a pass.", "A lower arrangement may exist. A fragment that is no step's reactant has seldom had such a start.", "Of 161 random states and tops on covered faces, a search twice as long from another seed found one lower by over 0.1 eV for 29 (18%), by 1.12 eV at most, and only a higher one for 25. It found one for 1 of the 2 that had none.", "In 14 random cases with no spin in the narrower cells, VASP's r²SCAN+rVV10 gave the saddles' heights over their two ends within 0.008 eV of this program's on average (1.0% of their mean size), and 0.04 eV at worst."], "outcome": "The top is a saddle that was converged on DFT's forces, with a negative curvature along its mode. DFT relaxations from its two sides gave the structures before and after it. Those could stop at 0.05 eV/Å, so either may be a shelf and no true minimum.", "top_above_the_reactants_eV": {"covered": {"rev-vdW-DF2": 0.54, "r²SCAN+rVV10": 0.77, "optB88-vdW": 0.5, "RPBE": 0.47, "range": "0.30 eV, 53% of their mean size (0.27 eV without RPBE)"}, "clean": {"rev-vdW-DF2": 0.65, "r²SCAN+rVV10": 0.64, "optB88-vdW": 0.69, "RPBE": 0.66}}, "top_above_the_free_molecule_eV": {"covered": {"rev-vdW-DF2": -0.45, "r²SCAN+rVV10": -0.5, "optB88-vdW": -0.5, "RPBE": 0.89, "range": "1.39 eV, 238% of their mean size (0.05 eV without RPBE)", "signs": "differ, but only by RPBE's"}, "clean": {"rev-vdW-DF2": -1.1, "r²SCAN+rVV10": -1.36, "optB88-vdW": -1.04, "RPBE": -0.39}}, "rise_of_the_top_from_the_clean_face_eV": {"rev-vdW-DF2": 0.65, "r²SCAN+rVV10": 0.86, "optB88-vdW": 0.53, "RPBE": 1.28, "range": "0.75 eV, 90% of their mean size (0.33 eV without RPBE)", "signs": "agree"}, "rates": {"about": "By transition-state theory, at kT/h over the highest in free energy of the top and the two sides, with no tunnelling, diffusion or count of equivalent paths. Where two fragments meet, a constant is per site, and is to be multiplied by both coverages. The adsorbate's atoms vibrate harmonically on a rigid slab, with imaginary modes and those under 50 cm⁻¹ raised to that, which understates the entropy of what is loosely bound. They leave out the layer's own vibrations and the entropy of its arrangements. The products apart have no energy here, so no rise to them is counted.", "°C": [200, 300, 400], "forward": {"rev-vdW-DF2_zero_point_change_to_the_top_eV": -0.03, "rev-vdW-DF2_prefactor_over_the_top_at_300_°C_per_s": "6.1e+12", "log10_rate_constant_per_s": {"rev-vdW-DF2": [7.3, 8.3, 9.0], "r²SCAN+rVV10": [4.8, 6.2, 7.2], "optB88-vdW": [7.7, 8.6, 9.3], "RPBE": [8.0, 8.9, 9.5], "range": [3.2, 2.7, 2.3], "range_without_RPBE": [2.9, 2.4, 2.1]}}, "from_the_gas": {"about": "Of an ideal gas that is trapped at every collision, and then either leaves or takes this step, on 15 sites a nm². It assumes a free way to where the path begins, which may be a ready hole in the layer, so the real chance may be orders of magnitude lower.", "collisions_per_site_and_s_at_10_Pa": [8600.0, 7800.0, 7200.0], "log10_chance_per_collision_if_the_way_in_is_free": {"rev-vdW-DF2": [-1.6, -2.3, -2.7], "r²SCAN+rVV10": [-1.1, -1.9, -2.4], "optB88-vdW": [-1.1, -1.8, -2.3], "RPBE": [-15.9, -14.1, -12.8], "range": [14.8, 12.3, 10.5], "range_without_RPBE": [0.5, 0.5, 0.4]}}}, "in_rev-vdW-DF2": {"apart": {"AlH3(N(CH3)3)*": "Al to 1 Al; H to 1 Al (×2); H to 2 Al; Al to a spectator's I (×2)"}, "along_the_path": {"before": {"eV_against_the_top_on_the_structures_mesh": -0.03, "parting_Al1–H17_Å": 1.8, "bonded": "Al to 1 Al; H to 1 Al (×3); Al to a spectator's I (×2)"}, "top": {"eV_against_the_top_on_the_structures_mesh": 0.0, "parting_Al1–H17_Å": 2.17, "bonded": "Al to 1 Al; H to 1 Al (×3); Al to a spectator's I (×2)"}, "after": {"eV_against_the_top_on_the_structures_mesh": -0.33, "parting_Al1–H17_Å": 4.42, "bonded": "Al to 1 Al; H to 1 Al (×2); H to 2 Al; Al to a spectator's I (×2)"}}, "at_the_top": {"bonds_to_the_slab_Å": {"Al1–Al(s)": [3.08], "H15–Al(s)": [1.79], "H16–Al(s)": [1.69], "H17–Al(s)": [1.69]}, "own_bonds_Å": {"Al1–N6": 2.11, "C2–N6": 1.49, "N6–C7": 1.49, "N6–C11": 1.5, "Al1–H15": 1.69, "Al1–H16": 1.72}, "bader_charge_e": -0.2, "bader_charges_e": {"Al1": 2.17, "C2": 0.27, "N6": -1.13, "C7": 0.26, "C11": 0.26}, "work_function_eV": {"the_layer_alone": 4.96, "with_it": 3.97}, "wavenumbers_cm-1": "103i 87 98 132 140 190 213 242 275 287 306 315 416 424 434 509 587 616 714 792 796 959 962 976 1032 1083 1087 1210 1212 1217 1315 1388 1390 1423 1424 1431 1435 1450 1452 1461 1515 1732 2932 2940 2943 3019 3021 3030 3055 3057 3069", "to_the_nearest_spectators_Å": ["Al1–I(l) 2.66", "Al1–I(l) 2.82", "H14–I(l) 2.73"], "structure_Å": "Al1 0.00 0.00 2.41; C2 -0.26 -0.01 5.40; H3 -0.69 -1.01 5.34; H4 0.20 0.14 6.39; H5 -1.05 0.74 5.24; N6 0.80 0.15 4.36; C7 1.80 -0.94 4.52; H8 2.19 -0.92 5.55; H9 2.63 -0.78 3.82; H10 1.33 -1.91 4.32; C11 1.48 1.45 4.61; H12 0.73 2.25 4.73; H13 2.08 1.37 5.53; H14 2.14 1.70 3.77; H15 1.17 0.73 1.43; H16 -1.17 0.13 1.15; H17 1.26 -1.54 1.54; Al(s) 0.98 1.01 -0.33; Al(s) -2.04 -0.18 -0.27; Al(s) 1.86 -2.03 0.03; I(l) -1.24 -2.31 2.89; I(l) -1.21 2.53 2.69; I(l) 4.24 1.04 2.15"}}, "notes": ["The two faces' tops are bound in unlike ways, so their difference includes a change of path.", "In RPBE the reactant lies above the free molecule at this structure, so barriers and rates from that state mean little there."], "doubts": ["The barrier to getting through the layer from the gas has no estimate here, and may be what limits this step."], "run_times": ["a search for a fragment's layers with the learned potential PET-MAD (104 atoms): 2,103 s on 16 vCPUs (AMD EPYC).", "anneals by molecular dynamics, and relaxations with a learned potential, and not DFT (97 atoms): 159 s on one shared H100.", "relaxations with a learned potential, and not DFT (97 atoms): 1 s on one shared H100.", "rev-vdW-DF2 relaxation of a slab in our DFT code, 5 runs (97 atoms): 138 to 228 s each on 16 vCPUs (AMD EPYC).", "rev-vdW-DF2 single point on a slab in our DFT code, with a search for lower electronic states, 4 runs (97 to 114 atoms): 39 to 335 s each on 16 vCPUs (AMD EPYC).", "a search for a fragment's poses with the learned potential PET-MAD (105 atoms): 1,548 s on 16 vCPUs (AMD EPYC).", "a search for a step's saddles with the learned potential PET-MAD, 2 runs (105 to 114 atoms): 1,542 to 1,888 s each on 16 vCPUs (AMD EPYC).", "a search for a fragment's poses among spectators with the learned potential PET-MAD (114 atoms): 1,683 s on 16 vCPUs (Intel Xeon).", "rev-vdW-DF2 search for a saddle and its ends in our DFT code, with the learned potential PET-MAD choosing the steps (114 atoms): 3,171 s on 16 vCPUs (Intel Xeon).", "r²SCAN+rVV10 single point on a slab in our DFT code, with a search for lower electronic states, 2 runs (97 to 114 atoms): 203 to 589 s each on 16 vCPUs (AMD EPYC, Intel Xeon).", "optB88-vdW single point on a slab in our DFT code, with a search for lower electronic states, 2 runs (97 to 114 atoms): 40 to 97 s each on 16 vCPUs (AMD EPYC, Intel Xeon).", "RPBE single point on a slab in our DFT code, with a search for lower electronic states, 2 runs (97 to 114 atoms): 61 to 165 s each on 16 vCPUs (AMD EPYC, Intel Xeon).", "rev-vdW-DF2 force constants of an adsorbate by finite differences in our DFT code, 3 runs (114 atoms): 989 to 1,757 s each on 16 vCPUs (AMD EPYC, Intel Xeon)."]}